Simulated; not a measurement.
{"formula": "LaYSc2", "space_group": "Fm-3m", "property": "plasma frequency and Fermi velocity", "method": {"name": "r²SCAN", "program": "The DFT code and BoltzTraP2 26.3.1", "known_error": "In our tests on 28 metals, its plasma frequencies missed the measured ones by 13% in the median and were mostly too high, most of all in the magnets Fe and FeSn, at 1.7 and 2.6 times the measured."}, "notes": ["BoltzTraP2 interpolated the bands from 72 irreducible k-points. The sums over the Fermi surface are at 300 K, without spin–orbit coupling. The plasma frequency is Drude's, unscreened. All electrons are taken to have one mean free path λ, which isn't calculated. Correlations that make electrons heavier are left out."], "caution": "The crystal's structure or ground state is in some doubt; see the notes after the results.", "structure": {"cell": {"a": 7.818}, "sites": [["La", "4a", 0, 0, 0], ["Y", "4b", 0.5, 0.5, 0.5], ["Sc", "8c", 0.25, 0.25, 0.25]], "relaxed_in": "r²SCAN", "starting_structure": "a calculated one from the Alexandria database"}, "values": {"plasma_frequency_eV": 3.71, "rms_fermi_velocity_1e5_m_per_s": 3.69, "resistivity_times_mean_free_path_1e-16_ohm_m2": 13.5}, "ground_state": {"method": "r²SCAN", "program": "dft", "energy_above_hull_meV_per_atom": 84, "magnetic_order": "none"}, "notes_on_the_results": {"notes": ["On their own k-mesh, these sums have 1.15 states per eV and atom at the Fermi level.", "The remaining notes are on the crystal's structure and ground state.", "The crystal's relaxation moved far from the starting structure.", "The crystal's relaxation began in space group I4/mmm with 4 atoms in the primitive cell, and ended within 0.03 Å of the higher symmetry of space group Fm-3m."]}, "run_times": {"this_property": ["r²SCAN single point with band energies, 3 runs (4 atoms, 7×7×7 k-mesh): from 10 s (bands at 35 k-points) to 26 s (bands at 320 k-points) on 4 vCPUs (Intel Xeon), summing to 48 s.", "BoltzTraP2, band interpolation and Boltzmann transport, 2 runs (4 atoms): 3 s (5 bands, 35 irreducible k-points) and 3 s (6 bands, 72 irreducible k-points) on 4 vCPUs (AMD EPYC).", "Together these used 3.6 vCPU-minutes."]}}